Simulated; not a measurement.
{"formula": "La2Pt", "space_group": "C2/m", "property": "magnetic ground state among collinear orders", "method": {"name": "r²SCAN", "program": "dft", "known_error": "On metals with no moment on V to Ni or in an f shell in our tests, it told rightly whether a magnet has a net moment or is an antiferromagnet in 4 of 7, gave moments to 7 of 18 that have no magnetic order, and made weak magnets' moments several times too large. Its competing phases and elements may have used any of our builds. Put on one zero, their energies agreed within 0.13 meV per atom in nine of ten, but about one magnetic run in fifty ended in another state."}, "notes": ["The moments are spins alone, and a site's is that within a sphere whose radius is about 0.4 of its atom's shortest bond.", "A label such as La1 counts that element's sites, in the structure's order.", "The values with spin–orbit coupling rest on a further run, with no atom moved and the spins started along c. All the others leave it out.", "The polarisation is averaged over about 0.1 eV.", "r²SCAN can give a metal moments that are too large, or that the real one lacks, and can choose the wrong order."], "caution": "Some of these results are doubtful; see the notes after them.", "structure": {"cell": {"a": 13.177, "b": 3.998, "c": 8.711, "beta": 126.26}, "sites": [["La", "4i", 0.0862, 0, 0.3934], ["La", "4i", 0.3321, 0, 0.9233], ["Pt", "4i", 0.3689, 0, 0.3015]], "relaxed_in": "r²SCAN", "starting_structure": "a calculated one from the Alexandria database"}, "values": {"magnetic_order": "ferromagnetic", "kind_of_order_is_decided_in_this_method": false, "net_moment_μB_per_formula_unit": 0.48, "magnetisation_T": 0.061, "site_moments_μB": {"La1": 0.1, "La2": 0.05}, "spin_polarisation_at_fermi_level_percent": 0, "with_spin_orbit": {"net_spin_moment_μB_per_formula_unit": 0.49}, "without_it_on_the_same_k_points": {"net_spin_moment_μB_per_formula_unit": 0.49}, "list_of_orders": [{"order": "parallel spins", "energy_meV_per_magnetic_atom": 0}, {"order": "no moments", "energy_meV_per_magnetic_atom": 36}]}, "ground_state": {"method": "r²SCAN", "program": "dft", "energy_above_hull_meV_per_atom": 42}, "notes_on_the_results": {"notes": ["A rougher run with slight opposed spins ended close enough in energy to parallel spins that those may not be the lowest, so the kind of order isn't decided.", "By their coarse meshes of k-points, the list's energies can be several meV off.", "Another structure of this formula, one built by analogy with a form of Gd₂Pt, in space group Pnma, lies 26 meV per atom below the crystal.", "This is the lowest state found from eight collinear starts. The list's distances and energies, per magnetic atom, are from rougher runs with fewer k-points, on the structure relaxed from parallel spins. With the two compared states relaxed and with the full k-points, the best other state lies 34 meV per magnetic atom higher. Most of the moment lies outside the spheres of the atoms that count as magnetic, so these energies aren't couplings between those atoms' spins. One rougher run, whose opposed spins are slight within the atomic spheres, ended 10.0 meV per magnetic atom above parallel spins, and isn't counted among the other states. So parallel spins may lead by less or not at all. The atoms that count as magnetic here are half of the La."]}}